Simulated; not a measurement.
{"formula": "Sc4Ru3Al", "space_group": "R-3m", "property": "surface energy and work function", "of": {"face": "(0 0 0 1)", "termination": "half a plane of Al, with Sc at 1.06 Å beneath it as cut"}, "method": {"name": "r²SCAN on a slab", "program": "dft", "known_error": "In our r²SCAN tests, work functions were 0.2 eV too low on average and up to 0.7 (37 faces of 16 crystals), and five elements' mean surface energies within 21% of measurement; compounds' are untested."}, "notes": ["The surface stress is rough: in our test on one face of a metal, it went from 0.8 to 1.9 N/m with the mesh and the thickness.", "The cut leaves half of one plane on each side, and a face that ends in a whole plane can have very different values.", "The cut breaks 22.1 Sc–Al (2.84 to 2.90 Å), 16.6 Ru–Al (3.19 Å), 16.6 Sc–Sc (3.38 Å) and 11.1 Sc–Ru (2.86 Å) bonds per nm², for the two new faces together.", "The slab is bare and stoichiometric. A learned potential (PET-OMat) chose its cut and starting positions, from which r²SCAN relaxed it. A reconstruction may have been missed, and no other thickness was tried."], "caution": "The crystal's structure or ground state is in some doubt; see the notes after the results.", "values": {"surface_energy_J_per_m2": 1.67, "work_function_eV": 3.7, "tensile_surface_stress_averaged_over_directions_N_per_m": 2.4, "outer_atoms_move_out_from_slab_middle_A": {"Al": -0.34}}, "structure": {"cell": {"a": 4.569, "c": 22.464}, "sites": [["Sc", "6c", 0, 0, 0.1197], ["Sc", "6c", 0, 0, 0.371], ["Ru", "3a", 0, 0, 0], ["Ru", "6c", 0, 0, 0.2468], ["Al", "3b", 0, 0, 0.5]], "relaxed_in": "r²SCAN", "starting_structure": "a guess, made by putting other elements into another crystal's structure, and relaxing or resizing it with learned potentials", "slab": {"atoms": 32, "thickness_A": 15.0, "surface_cell": {"a": 4.57, "b": 7.91, "gamma": 90.0}}}, "ground_state": {"method": "r²SCAN", "program": "dft", "energy_above_hull_meV_per_atom": 3, "magnetic_order": "none"}, "notes_on_the_results": {"notes": ["Another cut of this face gives 1.81 J/m², as the mean of its two sides.", "The remaining notes are on the crystal's structure and ground state.", "Learned potentials relaxed some other structures of this formula and put them higher, and DFT didn't calculate them, so one may still be lower."]}, "run_times": {"this_property": ["The learned potential PET-OMat, first guess at the structure, which DFT may not use (8 atoms): 7 s on 4 vCPUs (AMD EPYC).", "The learned potential PET-OMat, screening and relaxations of candidate slabs, 3 runs (at most 112 atoms): from 40 s (1 face) to 4.2 min (14 faces) on 16 vCPUs (AMD EPYC), summing to 5.7 min.", "r²SCAN relaxation in a fixed cell, 7 runs (cell with vacuum): from 19 s (16 atoms, 64 k-points, 5 steps) to 6.0 min (48 atoms, 20 k-points, 12 steps) on 16 vCPUs (Intel Xeon), summing to 14 min.", "r²SCAN single point, 10 runs: from 41 s (24 atoms, 84 k-points, cell with vacuum) to 2.9 min (48 atoms, 42 k-points, cell with vacuum) on 16 vCPUs (Intel Xeon), summing to 13 min.", "r²SCAN single point, 3 runs: from 41 s (16 atoms, 144 k-points, cell with vacuum) to 1.8 min (8 atoms, 1,428 k-points) on 4 vCPUs (Intel Xeon), summing to 3.4 min.", "Together these used 9.0 vCPU-hours.", "These runs were for 7 cuts of its faces together."]}}